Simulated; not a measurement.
{"formula": "Cu3(SeO3)2Br2", "space_group": "C2/m", "property": "Bader charges", "method": {"name": "r²SCAN+U+rVV10 (U = 3 eV on Cu), with Bader's analysis of the density", "program": "our DFT code", "known_error": "In our tests on over 100 crystals, our DFT code's and VASP's mean charges of an element differed by 0.01 e in the median, and by about 0.3 e at most, in perchlorates, where our DFT code's match a calculation with all the electrons."}, "notes": ["A Bader charge is not an oxidation state: in a salt it's usually smaller, and in an alloy it also counts how the atoms share the space.", "Our own script averages the atoms' charges, and gives any maximum of the density on a bond between two like atoms of a non-metal or metalloid to those atoms.", "The remaining notes are on the crystal's structure and ground state.", "In our tests on ten oxides and oxychlorides of divalent Cu, the gap in r²SCAN with a U missed measured ones by 0.4 eV on average, and was from 1.0 too narrow to 0.4 too wide.", "r²SCAN+U+rVV10 can choose the wrong magnetic order, or give one to a crystal that really has none."], "values": {"mean_charges_e": {"Cu": 1.2, "Se": 2.05, "Br": -0.54, "O": -1.1}, "mean_basin_volumes_Å3": {"Cu": 10.8, "Se": 16.3, "Br": 34.5, "O": 12.6}}, "structure": {"cell": {"a": 9.034, "b": 6.192, "c": 7.944, "beta": 109.66}, "sites": [["Cu", "2a", 0, 0, 0], ["Cu", "4i", 0.409, 0, 0.1501], ["Se", "4i", 0.1634, 0, 0.7507], ["Br", "4i", 0.2847, 0, 0.3706], ["O", "4i", 0.3545, 0, 0.8727], ["O", "8j", 0.0876, 0.1912, 0.8636]], "relaxed_in": "r²SCAN+U+rVV10 (U = 3 eV on Cu)", "starting_structure": "a calculated one, made by putting other elements into a structure from the Materials Project or the Crystallography Open Database and relaxing it with the learned potential PET-OMat"}, "ground_state": {"method": "r²SCAN+U+rVV10", "program": "our DFT code", "energy_above_hull_meV_per_atom": 8, "magnetic_order": "antiferromagnetic"}, "run_times": {"this_property": ["Our DFT code, r²SCAN+U+rVV10 single point with Bader charges (26 atoms, 96 k-points, spin-polarised): 54 s on 16 vCPUs (AMD EPYC)."]}}